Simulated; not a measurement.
{"formula": "Y3Co2Al5", "space_group": "P4/mbm", "property": "electric field gradients and quadrupole couplings", "method": {"name": "r²SCAN", "program": "dft", "known_error": "In our tests on 74 crystals, none a known magnet or with a U, 83 quadrupole couplings lay typically 10% from the measured ones, but small ones can be far off, and in four salts with nearly degenerate d orbitals Fe's Mössbauer splittings were mostly 1.6 to 3 times too large."}, "notes": ["The gradients are for atoms at rest. Vzz is the tensor's principal value of largest size. A coupling is the size of eQVzz/h, for the isotope's tabulated quadrupole moment Q (Stone, IAEA, INDC(NDS)-0833, 2021). A site's number counts its element's sites in the structure's order.", "The gradients are those of the magnetic state, whose order, uneven filling of the orbitals or slight distortion can give a site a gradient or an asymmetry that the structure's symmetry forbids. Where it makes a site's atoms differ, the largest is given. An NQR line leaves out the hyperfine field of that order, which would split it.", "The remaining notes are on the crystal's structure and ground state.", "r²SCAN puts the magnetic metals Cr, Fe and Co too low in energy beside many of their compounds, so one that has been made can seem unstable, most of all where that element is among its competing phases.", "r²SCAN can give a metal moments that are too large, or that the real one lacks, and can choose the wrong order."], "caution": "Some of these results are doubtful; see the notes after them.", "structure": {"cell": {"a": 9.589, "c": 4.039}, "sites": [["Y", "2a", 0, 0, 0], ["Y", "4g", 0.1767, 0.6767, 0], ["Co", "4g", 0.3842, 0.8842, 0], ["Al", "2c", 0, 0.5, 0.5], ["Al", "8j", 0.0684, 0.2313, 0.5]], "relaxed_in": "r²SCAN", "starting_structure": "a guess, made by putting other elements into another crystal's structure, and relaxing or resizing it with learned potentials"}, "values": {"sites": {"Y1": {"Vzz_1e21_V_per_m2": -4.46, "asymmetry": 0.0}, "Y2": {"Vzz_1e21_V_per_m2": -10.5, "asymmetry": 0.4}, "Co": {"Vzz_1e21_V_per_m2": 1.21, "asymmetry": 0.05, "isotope": "59Co", "quadrupole_coupling_size_MHz": 12.3, "highest_NQR_line_MHz": 2.64}, "Al1": {"Vzz_1e21_V_per_m2": -2.74, "asymmetry": 0.59, "Vzz_axis": "along c", "isotope": "27Al", "quadrupole_coupling_size_MHz": 9.72, "highest_NQR_line_MHz": 2.75}, "Al2": {"Vzz_1e21_V_per_m2": -2.3, "asymmetry": 0.58, "Vzz_axis": "along c", "isotope": "27Al", "quadrupole_coupling_size_MHz": 8.15, "highest_NQR_line_MHz": 2.31}}}, "ground_state": {"method": "r²SCAN", "program": "dft", "energy_above_hull_meV_per_atom": 11, "magnetic_order": "antiferromagnetic"}, "notes_on_the_results": {"notes": ["By Löwdin's projections, Al1's p orbital along the axis of Vzz holds 0.98 electrons, and the two across it 0.75 each on average; Al2's p orbital along the axis of Vzz holds 0.92 electrons, and the two across it 0.74 each on average. These counts move charge from anions to cations, so they compare only between sites with like neighbours, and to about 0.03 electron. In our tests such counts followed large changes of a gradient, but not always those of about 10%.", "At Y1, Y2 and Co, a coarser mesh of k-points may change the gradient by up to a quarter, or by 0.04 × 10²¹ V/m² where it is small."]}, "run_times": {"this_property": ["r²SCAN single point with electric field gradients, 2 runs (20 atoms, spin-polarised): 59 s (252 k-points) and 1.9 min (500 k-points) on 16 vCPUs (AMD EPYC).", "r²SCAN single point (20 atoms, 252 k-points, spin-polarised): 52 s on 16 vCPUs (AMD EPYC).", "Together these used 59 vCPU-minutes."]}}